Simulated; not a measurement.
{"formula": "In2WO6", "space_group": "P2_12_12_1", "property": "relaxed structure and formation energy", "method": {"name": "r²SCAN", "program": "dft", "known_error": "On oxides and halides in our tests, it missed measured formation enthalpies by 0.07 eV per atom and volumes by 1% on average. Its competing phases and elements may have used any of our builds. Put on one zero, their energies agreed within 0.13 meV per atom in nine of ten, but about one magnetic run in fifty ended in another state."}, "notes": ["A learned potential took the relaxation's first steps, and DFT finished it. No distortion of lower symmetry was looked for, except any that an order of spins or orbitals brings, so the crystal may be unstable against one.", "The values with spin–orbit coupling rest on a further run, with no atom moved. All the others leave it out.", "The hull is built from a list of measured and predicted phases of these elements, in the same method. Most of those were relaxed by a learned potential and then loosely by DFT, which in a few left the potential's cell as it was.", "In our tests the cohesive energies of 22 transition metals missed by 0.4 eV per atom on average, and a compound carries its elements' errors in proportion.", "A label such as In1 counts that element's sites, in the structure's order.", "The formation energy is relative to tetragonal In, bcc W and O₂ molecules.", "The relaxed crystal is itself among the listed phases, one from the Materials Project.", "In a wide-gap oxide of Ti, V, Nb, Ta, Mo or W, the gap in r²SCAN is typically 0 to 15% below the measured edge of absorption, by our tests."], "structure": {"cell": {"a": 4.83, "b": 8.922, "c": 20.536}, "sites": [["In", "4a", -0.001, 0.1873, 0.2004], ["In", "4a", 0.002, 0.2103, 0.9334], ["In", "4a", 0.0058, 0.6435, 0.8286], ["In", "4a", 0.0035, 0.629, 0.0617], ["W", "4a", 0.0063, 0.9962, 0.8118], ["W", "4a", 0.0055, 0.9942, 0.0605], ["O", "4a", 0.21, 0.3326, 0.4061], ["O", "4a", 0.2177, 0.64, 0.3914], ["O", "4a", 0.2165, 0.347, 0.6447], ["O", "4a", 0.2283, 0.5225, 0.5135], ["O", "4a", 0.2235, 0.6545, 0.6528], ["O", "4a", 0.2231, 0.4893, 0.7645], ["O", "4a", 0.2269, 0.1388, 0.7652], ["O", "4a", 0.225, 0.0176, 0.1378], ["O", "4a", 0.2284, 0.8323, 0.7821], ["O", "4a", 0.2303, 0.0212, 0.8882], ["O", "4a", 0.2241, 0.1483, 0.0192], ["O", "4a", 0.229, 0.8424, 0.0244]], "relaxed_in": "r²SCAN", "before_relaxation": {"source": "a calculated one from the Materials Project", "space_group": "P2_12_12_1", "cell": {"a": 4.904, "b": 9.071, "c": 20.894}, "sites": [["In", "4a", 0.0003, 0.1934, 0.1998], ["In", "4a", 0.0137, 0.2058, 0.9333], ["In", "4a", 0.0153, 0.6393, 0.8288], ["In", "4a", 0.0162, 0.6313, 0.0616], ["W", "4a", 0.0142, 0.9911, 0.8113], ["W", "4a", 0.0218, 0.9958, 0.0605], ["O", "4a", 0.197, 0.3356, 0.4058], ["O", "4a", 0.2027, 0.6449, 0.393], ["O", "4a", 0.2067, 0.3418, 0.6446], ["O", "4a", 0.209, 0.52, 0.5149], ["O", "4a", 0.2129, 0.6507, 0.6529], ["O", "4a", 0.2168, 0.4807, 0.7651], ["O", "4a", 0.2327, 0.1335, 0.7639], ["O", "4a", 0.236, 0.0218, 0.1385], ["O", "4a", 0.2368, 0.8253, 0.7821], ["O", "4a", 0.2427, 0.017, 0.8876], ["O", "4a", 0.2461, 0.1476, 0.0185], ["O", "4a", 0.2468, 0.8417, 0.0254]]}}, "values": {"formation_energy_eV_per_atom": -2.049, "energy_above_hull_meV_per_atom": 8, "cohesive_energy_eV_per_atom": 5.36, "band_gap_eV": 3.2, "gap_is_direct": true, "least_direct_gap_eV": 3.2, "density_g_per_cm3": 7.65, "volume_Å3_per_atom": 12.29, "magnetic_order": "none", "formation_energy_with_spin_orbit_eV_per_atom": -2.041, "band_gap_with_spin_orbit_eV": 3.16, "least_direct_gap_with_spin_orbit_eV": 3.16, "dimensions_of_bonding": 3, "is_polar": false, "nearest_neighbours_Å": {"W–O": 1.88, "In–O": 2.08}, "neighbours": {"In1 and In3": "6 O at 2.09 to 2.27 Å [InO₆ octahedron, angles 67 to 104°]", "In2": "6 O at 2.08 to 2.29 Å [InO₆ octahedron, angles 70 to 103°]", "In4": "6 O at 2.12 to 2.32 Å [InO₆ octahedron, angles 69 to 102°]", "W1 and W2": "6 O at 1.88 to 1.96 Å [WO₆ octahedron, angles 79 to 97°]", "O1, O2, O3, O4, O5, O6, O7, O8, O9, O10, O11 and O12": "1 W at 1.88 to 1.96 Å and 2 In at 2.08 to 2.32 Å"}, "shortest_distances_of_other_pairs_Å": {"In–W": 3.14, "In–In": 3.72}, "lowest_mixture_of_other_formulas": [{"formula": "In2O3", "space_group": "Ia-3", "share_of_atoms": 0.556, "formation_energy_eV_per_atom": -1.851, "structure_is_from": "the Materials Project"}, {"formula": "WO3", "space_group": "Pbcn", "share_of_atoms": 0.444, "formation_energy_eV_per_atom": -2.313, "structure_is_from": "the Materials Project"}], "energy_above_that_mixture_meV_per_atom": 7}, "notes_on_the_results": {"notes": ["Through their 6 O, In1 and In4 each share an edge with 1 W, and corners with 6 In (In–O–In 122 to 129°) and 4 W. Through their 6 O, In2 and In3 each share edges with 2 W, and corners with 6 In (In–O–In 122 to 128°) and 2 W. Through its 6 O, each W shares edges with 3 In, and corners with 6 In.", "The crystal lies 8 meV per atom above another structure of this formula, one built by analogy with a form of Fe₂WO₆, in space group Pbcn. That structure has a formation energy of −2.057 eV per atom and 12.1 Å³ per atom, and is listed with 36 atoms in its primitive cell. On its own mesh of k-points, that structure's gap is 3.0 eV in r²SCAN.", "No moments survive from a start with parallel spins.", "The band gap is direct, at Γ."]}, "run_times": {"relaxation_and_ground_state": ["The learned potential PET-MAD, first guess at the structure, which DFT may not use (72 atoms): 16 s on 4 vCPUs (Intel Xeon).", "r²SCAN single point, 2 runs (72 atoms): 31 s (8 k-points) and 2.2 min (12 k-points, spin-polarised) on 4 vCPUs (Intel Xeon).", "r²SCAN single point (72 atoms, 60 k-points): 5 s on one H100 GPU.", "r²SCAN relaxation (72 atoms, 12 k-points, 5 steps): 81 s on 4 vCPUs (AMD EPYC 9R45).", "r²SCAN single point with band energies (72 atoms, 12 k-points, bands at 39 k-points): 53 s on 16 vCPUs (AMD EPYC).", "r²SCAN single point with band energies (72 atoms, 12 k-points, bands at 17 k-points): 4 s on one H100 GPU.", "r²SCAN+SOC single point with band energies (72 atoms, 8 k-points, bands at 13 k-points): 2.8 min on 16 vCPUs (AMD EPYC).", "Together these used 76 vCPU-minutes and 9 s of an H100."]}}